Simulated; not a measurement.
{"material": "amorphous SiO₂/largely crystalline HfO₂ with an oxide layer of 50% Dy and 50% Hg", "family": "dipole layers between amorphous silica and largely crystalline hafnia", "design": {"dopant": "Hg", "codopant": "Dy", "share": 50}, "added_cations_1e14_per_cm2": {"Dy": 3.63, "Hg": 3.63}, "method": "Learned potentials made this structure. NEP89 quenched the two films, and PET-MAD relaxed them, and then, with every mass set to 25 u, melted the middle of the stack at 5000 K, held it at 3200 K for 4.5 ps, cooled it to 1400 K in 9 ps and then to 100 K, and relaxed it. r²SCAN in our DFT code at 500 eV (PAW, Γ point, dipole correction) then relaxed it for up to 12 steps, towards 0.12 eV/Å. Atoms tagged 0 stayed where the potentials put them, and those tagged 2 moved as one body. The undoped stacks' and crystalline oxides' values were calculated beforehand in our DFT code, with the same PAW files. A threshold shift is the vacuum step of a blank, which is the same stack with a layer of HfO₂, less this stack's. The learned potential is poor for open 4f shells, so it melted Y in place of Dy, and only the DFT relaxation tells the two apart. There Dy is trivalent, with its 4f electrons held in the core, so their levels are left out of the gap.", "check_against_measurements": "This method missed its check: for six elements, differences between mean shifts were 0.32 V off, where 0.25 was allowed and predicting no change gives 0.44. That supports a large change's direction, and not its size. The other quantities are unchecked. Measured with Dy alone, in other stacks: about −0.25 V from a 1 nm cap, of which an unknown share reached the interface (Van Elshocht et al., Journal of Vacuum Science and Technology B 27, 209, 2009). No measured shift was compared for Hg.", "limits": "There is no silicon channel, gate metal or fixed charge, and the layer was put at the interface by hand. The potentials have no explicit long-range electrostatics. PET-MAD's energies favour large dipoles more than r²SCAN's do, so it probably exaggerates differences between layers. The slab's free faces can set its gap. The melt's height is fixed by an assumed volume for each oxide, which the added thickness mostly repeats.", "note": "This is one small glass. Its step scatters from glass to glass by 0.6 to 1.2 V, depending on the layer, so only the mean of many is a prediction. A state's shares are as our DFT code divides it among the atoms, and another division would give other shares.", "caution": "Some of these results are doubtful; see the notes after them.", "zero_of_the_shifts": "The blank only adds HfO₂ to HfO₂, which should shift nothing, yet its vacuum step lies 0.26 ± 0.05 V from that of the stack with no layer, for an unknown cause. So the zero of these shifts is unsure by about that much, and those from the blank were mostly more negative than the measured ones.", "r2SCAN": {"vacuum_step_hafnia_less_silica_eV": -0.057, "slab_gap_eV": 1.844, "highest_filled_state_shares": {"O": 0.93, "Si": 0.0, "Hf": 0.03, "Hg": 0.03, "Dy": 0.01}, "lowest_empty_state_shares": {"O": 0.49, "Si": 0.02, "Hf": 0.02, "Hg": 0.47, "Dy": 0.01}, "threshold_shift_V": -1.034, "largest_force_left_eV_per_angstrom": 0.592, "dopants": {"Dy": {"effective_coordination_number": 5.2, "oxygen_bond_angstrom": 2.23, "share_of_its_oxygens_on_Si": 0.26, "share_of_its_oxygens_on_Hf": 0.84}, "Hg": {"effective_coordination_number": 2.52, "oxygen_bond_angstrom": 2.094, "share_of_its_oxygens_on_Si": 0.4, "share_of_its_oxygens_on_Hf": 0.7}}, "Si_O_Si_bridges": 43, "oxygens_on_one_Si": 9, "O_O_bonds": 0}, "structure_from_the_learned_potentials": {"cell_angstrom": [10.5, 10.5, 29.0], "elements": "O O O Si O O Si Si O O O O O O Si O O Si Si O O O Si O O Si Si Si Si O O O Si Si O O O O O O O O O Si O Si O O O O O O Si Si Si O Si O Si O Si O O Si O Si Si O O O O O O O Hf Hf O O O Hf O O O Hf O Hf Hf O O O O Hf O Hf O O Hf O Hf O Hf O O Hf O Hf O O O O O O Hf O O O O Hf Hf Hf O O O O O Hf O Hf O O O Hf Hf Hf O O Hf O Hf O O O O O O O O O O Hg Dy Hg Dy Dy O O O Hg Dy O Hg O", "tags": "010101000100110001111001111100000010100001110011001100111000000011110011212111122111122221111111211112222122122221112211222111121211211221221121111111111111111111", "positions_angstrom": [[1.491, 1.993, 8.72], [1.732, 5.704, 14.924], [9.067, 2.102, 5.214], [5.196, 8.332, 12.026], [9.126, 8.83, 7.371], [0.94, 5.21, 11.524], [10.117, 4.784, 8.095], [3.852, 3.66, 6.383], [1.049, 8.034, 7.438], [4.861, 8.326, 10.362], [8.272, 7.332, 5.371], [5.706, 0.946, 7.941], [7.542, 2.171, 9.648], [0.354, 10.126, 8.851], [5.2, 6.271, 6.997], [8.322, 10.027, 5.176], [3.523, 3.583, 7.943], [0.87, 0.83, 9.788], [1.12, 4.875, 16.176], [9.068, 6.29, 11.558], [8.866, 9.014, 11.631], [2.605, 4.09, 5.47], [10.39, 8.672, 8.374], [1.933, 0.443, 10.866], [9.95, 4.63, 9.629], [8.65, 2.179, 10.87], [7.632, 10.016, 11.333], [9.865, 4.918, 11.206], [1.323, 4.971, 5.845], [8.034, 4.657, 5.568], [4.728, 7.453, 5.991], [4.507, 6.543, 8.445], [7.152, 0.854, 8.692], [3.943, 8.838, 6.287], [2.561, 7.124, 10.117], [4.949, 4.838, 6.293], [4.099, 4.488, 14.408], [9.481, 3.463, 7.391], [6.614, 1.457, 5.495], [8.233, 0.871, 7.473], [0.058, 4.29, 5.105], [7.338, 10.116, 9.725], [0.098, 3.714, 15.689], [3.822, 7.795, 9.233], [1.112, 4.947, 7.473], [1.286, 8.006, 5.826], [10.03, 1.57, 10.361], [3.22, 3.179, 10.577], [4.82, 10.1, 5.86], [6.773, 6.34, 7.258], [8.981, 3.591, 11.665], [9.995, 7.747, 9.621], [9.26, 3.594, 5.774], [5.319, 1.043, 6.35], [2.732, 2.909, 9.143], [2.934, 6.305, 12.704], [3.219, 5.857, 14.275], [9.29, 6.03, 7.456], [9.034, 8.709, 5.747], [0.013, 8.662, 5.097], [8.076, 6.075, 6.374], [2.578, 8.879, 5.437], [1.52, 6.485, 5.348], [8.101, 0.973, 5.85], [3.881, 9.004, 12.641], [1.87, 6.614, 11.551], [9.771, 7.741, 11.23], [0.739, 7.754, 11.917], [3.565, 8.89, 7.866], [4.25, 2.17, 5.954], [6.336, 9.608, 12.176], [7.984, 1.05, 11.916], [6.825, 5.464, 23.196], [6.814, 7.049, 15.935], [4.113, 5.701, 23.296], [4.687, 9.087, 19.643], [4.531, 1.699, 14.642], [3.295, 9.586, 21.176], [2.365, 4.054, 19.968], [4.229, 1.798, 23.336], [8.137, 0.349, 23.338], [6.923, 0.077, 15.813], [7.628, 4.167, 20.113], [9.444, 8.86, 19.509], [8.496, 5.253, 15.021], [6.894, 7.391, 22.51], [1.33, 3.657, 21.727], [5.191, 7.414, 23.729], [10.41, 3.581, 23.315], [5.481, 9.277, 17.736], [2.322, 3.993, 16.848], [6.523, 3.694, 18.29], [8.012, 2.249, 17.81], [1.841, 10.461, 17.727], [8.19, 1.462, 20.967], [9.592, 8.125, 15.564], [9.487, 9.172, 23.131], [3.253, 6.129, 17.855], [3.911, 5.5, 19.613], [3.036, 8.968, 18.398], [9.469, 1.578, 19.325], [7.953, 8.149, 23.903], [8.24, 6.274, 21.365], [9.103, 5.201, 22.89], [5.62, 2.048, 21.903], [8.61, 3.401, 15.942], [2.643, 2.208, 22.254], [4.823, 5.488, 21.481], [10.481, 10.42, 20.215], [2.258, 5.114, 22.733], [2.907, 0.09, 23.495], [8.412, 9.105, 21.421], [6.315, 3.97, 21.748], [10.287, 3.572, 19.064], [0.024, 7.169, 20.082], [8.41, 10.332, 18.555], [10.186, 6.861, 23.376], [4.102, 9.028, 22.965], [8.687, 6.684, 16.471], [6.627, 0.403, 17.738], [4.56, 3.748, 23.81], [5.421, 0.109, 23.456], [7.948, 3.388, 22.794], [6.903, 3.257, 14.851], [8.542, 7.16, 18.513], [9.16, 5.418, 19.541], [5.181, 3.861, 19.739], [9.314, 1.893, 22.672], [2.566, 6.759, 20.436], [0.135, 0.443, 23.283], [5.202, 7.144, 19.341], [1.732, 2.773, 18.507], [6.757, 0.208, 21.83], [4.193, 2.973, 16.095], [0.363, 9.036, 18.024], [2.806, 7.441, 23.191], [1.616, 0.312, 21.762], [2.943, 1.688, 17.152], [1.222, 6.919, 21.984], [5.727, 8.862, 21.562], [0.207, 2.058, 21.187], [10.411, 5.092, 21.305], [0.764, 8.888, 22.099], [5.961, 0.179, 19.832], [0.301, 5.874, 17.174], [5.862, 7.013, 12.635], [9.123, 1.587, 14.998], [8.221, 4.782, 17.597], [1.723, 10.173, 15.72], [0.919, 1.834, 14.507], [6.278, 5.607, 14.404], [2.405, 2.083, 12.411], [4.98, 7.242, 17.038], [1.557, 7.283, 18.477], [0.319, 1.383, 17.785], [5.51, 2.107, 17.437], [5.418, 4.666, 16.915], [9.368, 10.086, 15.494], [6.559, 1.249, 14.162], [2.23, 1.121, 19.585], [2.911, 9.532, 14.273], [4.132, 6.965, 15.007]]}, "structure_after_r2SCAN": {"cell_angstrom": [10.5, 10.5, 29.0], "elements": "O O O Si O O Si Si O O O O O O Si O O Si Si O O O Si O O Si Si Si Si O O O Si Si O O O O O O O O O Si O Si O O O O O O Si Si Si O Si O Si O Si O O Si O Si Si O O O O O O O Hf Hf O O O Hf O O O Hf O Hf Hf O O O O Hf O Hf O O Hf O Hf O Hf O O Hf O Hf O O O O O O Hf O O O O Hf Hf Hf O O O O O Hf O Hf O O O Hf Hf Hf O O Hf O Hf O O O O O O O O O O Hg Dy Hg Dy Dy O O O Hg Dy O Hg O", "tags": "010101000100110001111001111100000010100001110011001100111000000011110011212111122111122221111111211112222122122221112211222111121211211221221121111111111111111111", "positions_angstrom": [[1.491, 1.993, 8.72], [1.379, 5.848, 14.234], [9.067, 2.102, 5.214], [5.048, 8.452, 11.946], [9.126, 8.83, 7.371], [0.878, 5.252, 11.352], [10.117, 4.784, 8.095], [3.852, 3.66, 6.383], [1.049, 8.034, 7.438], [4.663, 8.428, 10.319], [8.272, 7.332, 5.371], [5.706, 0.946, 7.941], [7.452, 2.197, 9.626], [0.404, 10.097, 8.926], [5.2, 6.271, 6.997], [8.322, 10.027, 5.176], [3.523, 3.583, 7.943], [0.787, 0.9, 9.783], [0.751, 5.033, 15.475], [8.994, 6.3, 11.54], [8.784, 9.017, 11.624], [2.605, 4.09, 5.47], [10.39, 8.672, 8.374], [1.701, 0.534, 11.024], [9.809, 4.607, 9.603], [8.576, 2.218, 10.824], [7.579, 10.016, 11.274], [9.783, 4.934, 11.169], [1.323, 4.971, 5.845], [8.034, 4.657, 5.568], [4.728, 7.453, 5.991], [4.507, 6.543, 8.445], [7.152, 0.854, 8.692], [3.943, 8.838, 6.287], [2.373, 7.185, 9.839], [4.949, 4.838, 6.293], [3.766, 4.61, 13.995], [9.481, 3.463, 7.391], [6.614, 1.457, 5.495], [8.233, 0.871, 7.473], [0.058, 4.29, 5.105], [7.356, 10.086, 9.664], [-0.186, 3.79, 14.914], [3.749, 7.803, 9.15], [1.112, 4.947, 7.473], [1.286, 8.006, 5.826], [9.932, 1.63, 10.242], [3.351, 2.956, 10.572], [4.82, 10.1, 5.86], [6.773, 6.34, 7.258], [8.926, 3.596, 11.652], [9.896, 7.749, 9.589], [9.26, 3.594, 5.774], [5.319, 1.043, 6.35], [2.772, 2.88, 9.15], [2.96, 6.458, 12.27], [2.954, 6.0, 13.841], [9.29, 6.03, 7.456], [9.034, 8.709, 5.747], [0.013, 8.662, 5.097], [8.076, 6.075, 6.374], [2.578, 8.879, 5.437], [1.52, 6.485, 5.348], [8.101, 0.973, 5.85], [3.836, 9.252, 12.642], [1.749, 6.673, 11.274], [9.676, 7.749, 11.2], [0.679, 7.803, 11.801], [3.565, 8.89, 7.866], [4.25, 2.17, 5.954], [6.223, 9.706, 12.051], [7.937, 1.051, 11.831], [6.339, 5.717, 22.672], [6.488, 7.167, 15.49], [3.627, 5.954, 22.772], [4.17, 9.318, 19.158], [4.112, 1.882, 14.014], [2.798, 9.878, 20.647], [1.85, 4.352, 19.404], [3.743, 2.052, 22.811], [7.651, 0.603, 22.814], [6.401, 0.163, 15.378], [7.153, 4.379, 19.59], [8.957, 9.033, 18.98], [8.18, 5.323, 14.559], [6.408, 7.645, 21.985], [0.845, 3.91, 21.202], [4.705, 7.667, 23.205], [9.924, 3.835, 22.791], [4.906, 9.509, 17.234], [1.952, 4.242, 16.254], [6.08, 3.912, 17.783], [7.53, 2.431, 17.33], [1.155, 10.658, 17.533], [7.742, 1.675, 20.423], [9.198, 8.204, 14.786], [9.001, 9.425, 22.607], [2.856, 6.378, 17.334], [3.438, 5.751, 19.125], [2.453, 9.215, 17.976], [8.991, 1.809, 18.806], [7.467, 8.403, 23.378], [7.754, 6.527, 20.841], [8.617, 5.454, 22.365], [5.134, 2.301, 21.378], [8.256, 3.505, 15.518], [2.157, 2.461, 21.73], [4.337, 5.741, 20.957], [10.234, 10.614, 19.396], [1.773, 5.367, 22.209], [2.422, 0.344, 22.971], [7.926, 9.358, 20.896], [5.829, 4.223, 21.223], [9.824, 3.815, 18.529], [-0.44, 7.387, 19.548], [7.928, 10.538, 18.082], [9.7, 7.114, 22.851], [3.616, 9.281, 22.441], [8.381, 6.852, 15.918], [6.134, 0.586, 17.299], [4.074, 4.002, 23.286], [4.935, 0.362, 22.931], [7.462, 3.641, 22.27], [6.468, 3.363, 14.581], [8.144, 7.366, 17.938], [8.665, 5.643, 19.067], [4.703, 4.112, 19.189], [8.828, 2.146, 22.148], [2.09, 7.031, 19.897], [-0.351, 0.697, 22.759], [4.757, 7.39, 18.874], [1.25, 3.103, 17.945], [6.271, 0.461, 21.306], [3.785, 3.185, 15.634], [-0.206, 9.125, 17.372], [2.32, 7.695, 22.667], [1.13, 0.565, 21.238], [2.391, 1.87, 16.502], [0.736, 7.172, 21.46], [5.241, 9.116, 21.038], [-0.269, 2.251, 20.645], [9.914, 5.32, 20.771], [0.278, 9.141, 21.574], [5.446, 0.422, 19.305], [-0.086, 5.993, 16.468], [5.707, 7.108, 12.458], [8.561, 1.69, 14.548], [7.79, 4.964, 17.089], [1.14, 10.304, 15.3], [0.686, 1.796, 14.761], [5.974, 5.639, 14.094], [2.885, 1.416, 12.466], [4.68, 7.427, 16.621], [1.089, 7.441, 17.917], [-0.202, 1.734, 17.154], [5.021, 2.304, 16.951], [4.974, 4.864, 16.389], [8.875, 10.147, 14.829], [6.361, 1.366, 13.763], [1.79, 1.508, 18.998], [2.59, 9.437, 14.202], [3.717, 7.14, 14.659]]}, "notes_on_the_results": {"known_limit": "Where our DFT code holds a lanthanide's 4f shell in the core, it uses pslibrary's PAW files with an added f projector. That projector was set by agreement with VASP, so a repeat in VASP isn't wholly independent. "}, "run_times": ["melt and quench of 2 cells with the learned potential PET-MAD, 64 runs (162 atoms): 2,277 to 5,205 s each on 4 vCPUs (AMD EPYC, Intel Xeon).", "r²SCAN relaxation in our DFT code, 122 runs (162 atoms): 187 to 1,549 s each on 16 vCPUs (AMD EPYC, Intel Xeon).", "HSE06 single point in our DFT code, 3 runs (162 atoms): 560 to 1,473 s each on 16 vCPUs (AMD EPYC, Intel Xeon)."]}